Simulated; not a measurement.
{"formula": "CsAuTe", "space_group": "Pmma", "property": "orbital make-up of the electronic states", "method": {"name": "r²SCAN+rVV10, with Löwdin's projections of the states", "program": "our DFT code", "known_error": "In our tests on 61 crystals, our DFT code and VASP agreed within 0.05 eV on a centre and 1 point on a share nine times in ten, but another choice of orbitals often changes a share by 10 to 60% of itself, and typically moves a centre by 0.1 eV, or by 0.3 for an early metal's d and 0.7 for a metal's p."}, "notes": ["Our DFT code projects the states on free atoms' orbitals, made orthogonal by Löwdin's method, and our own script averages over energy, so counts and shares are approximate.", "A shell's centre is the mean energy of the middle 80% of its filled states, over all its element's atoms, and its marks are the means around their 10% and 90% points. Its count includes its share of the bonds, so a formally empty shell has one too.", "Energies are from the valence-band top, and states are counted down to −12 eV, or −17 for Cs 5p, Te 5s and Te 5p. A shell may have gaps between its marks, so its centre is a mean and needn't be a level. Weight in a distant band can pull a mark far out, and the centre too.", "The shares of the highest filled and the lowest empty state are means over any states that are degenerate with them. Those within 0.3 eV can differ, since a flatter band nearby can outweigh that state.", "The empty d shell of Cs isn't projected on, so the other atoms' shares take in part of that weight.", "These states are calculated without spin–orbit coupling, which would split Au 5d, Cs 5p and Te 5p.", "The remaining notes are on the crystal's structure and ground state.", "The gap in r²SCAN+rVV10 is typically 20 to 30% too narrow, by our tests.", "With spin–orbit coupling a gap in r²SCAN+rVV10 is usually too narrow, so it needn't be nearer the real one than the gap without."], "caution": "Some of these results are doubtful; see the notes after them.", "values": {"filled_shells": {"Cs 5p": {"electrons_per_atom": 6.0, "centre_eV": -8.78, "lower_mark_eV": -9.0, "upper_mark_eV": -8.6}, "Au 5d": {"electrons_per_atom": 9.8, "centre_eV": -3.65, "lower_mark_eV": -4.9, "upper_mark_eV": -2.4}, "Te 5s": {"electrons_per_atom": 1.8, "centre_eV": -10.78, "lower_mark_eV": -11.4, "upper_mark_eV": -7.0}, "Te 5p": {"electrons_per_atom": 4.8, "centre_eV": -1.94, "lower_mark_eV": -4.8, "upper_mark_eV": -0.6}}, "shares_within_0.3_eV_of_the_valence_band_top_percent": {"Te 5p": 79, "Au 5d": 16, "the rest": 5}, "shares_within_0.3_eV_of_the_conduction_band_bottom_percent": {"Te 5p": 7, "Te 5s": 1, "Au 5d": 1, "the rest": 91}, "shares_of_the_highest_filled_state_percent": {"Te 5p": 86, "Au 5d": 13, "the rest": 1}, "shares_of_the_lowest_empty_state_percent": {"Te 5s": 1, "the rest": 99}}, "structure": {"cell": {"a": 6.051, "b": 5.32, "c": 7.247}, "sites": [["Cs", "2e", 0.25, 0, 0.2882], ["Au", "2b", 0, 0.5, 0], ["Te", "2f", 0.25, 0.5, 0.7054]], "relaxed_in": "r²SCAN+rVV10", "starting_structure": "a measured one from the Crystallography Open Database"}, "ground_state": {"method": "r²SCAN+rVV10", "program": "our DFT code", "energy_above_hull_meV_per_atom": 0, "magnetic_order": "none"}, "notes_on_the_results": {"notes": ["The highest energy at which Cs 5p holds most of the states is −8.53 eV, and the next band begins 2.85 eV above that.", "The rest of the states lies in shells that aren't named, such as most elements' outer s, or in no orbital, as between the atoms. At the conduction-band bottom it is so large that the named shells are a poor description. Most metals' empty p shells aren't projected on, so their neighbours' counts and shares take in part of that weight.", "The remaining notes are on the crystal's structure and ground state.", "Learned potentials relaxed some other structures of this formula and put them higher, and DFT didn't calculate them, so one may still be lower."]}, "run_times": {"this_property": ["Our DFT code, r²SCAN+rVV10 single point with density of states (6 atoms, 80 k-points, 792-point k-mesh for the density of states): 16 s on 16 vCPUs (AMD EPYC)."]}}